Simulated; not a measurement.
{"formula": "Cs2Pt(CO3)2", "space_group": "C2/m", "property": "band gap", "method": {"name": "HSE06, without phonons or spin–orbit coupling, but for the values that name the coupling", "program": "dft", "known_error": "We have no test on such crystals, and in our tests on nine compounds of Pd, Pt or Ir without moments, none an oxide, fluoride or chloride, HSE06 missed the measured gap by 0.3 eV on average, either way."}, "notes": ["If this gap lies between the filled and the empty d levels of Pt, excitations within that shell can absorb light far below it.", "The change that spin–orbit coupling makes to the gap is from HSE06 made self-consistent with it.", "Coordinates of k are in the reciprocal axes of the conventional cell."], "values": {"band_gap_eV": 3.18, "gap_type": "indirect, but nearly direct", "valence_top_at": "zone-boundary point k = (0.5, 0.5, −0.5)", "conduction_bottom_at": "zone-boundary point k = (0.5, 0.5, 0)", "least_direct_gap_eV": 3.19, "least_direct_gap_at": "zone-boundary point k = (0.5, 0.5, 0)", "band_gap_with_spin_orbit_eV": 3.23, "least_direct_gap_with_spin_orbit_eV": 3.24}, "structure": {"cell": {"a": 12.711, "b": 5.085, "c": 6.764, "beta": 116.55}, "sites": [["Cs", "4i", 0.1903, 0, 0.7021], ["Pt", "2a", 0, 0, 0], ["C", "4i", 0.4996, 0, 0.7934], ["O", "4i", 0.3944, 0, 0.1602], ["O", "8j", 0.0631, 0.2834, 0.2372]], "relaxed_in": "r²SCAN", "starting_structure": "a calculated one from the Alexandria database"}, "ground_state": {"method": "r²SCAN", "program": "dft", "energy_above_hull_meV_per_atom": 22, "band_gap_eV": 1.72, "band_gap_with_spin_orbit_eV": 1.74, "magnetic_order": "none"}, "run_times": {"this_property": ["HSE06 single point with band energies, 2 runs (11 atoms): 15 s (30 k-points, bands at 3 k-points) and 28 s (48 k-points, bands at 5 k-points) on 16 vCPUs (Intel Xeon).", "HSE06+SOC single point with band energies (11 atoms, 30 k-points, bands at 3 k-points): 52 s on 16 vCPUs (Intel Xeon).", "Together these used 25 vCPU-minutes."]}}